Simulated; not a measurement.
{"formula": "Tl2HgPdF6", "space_group": "Fm-3m", "property": "orbital make-up of the electronic states", "method": {"name": "r²SCAN, with Löwdin's projections of the states", "program": "our DFT code", "known_error": "In our tests on 61 crystals, our DFT code and VASP agreed within 0.05 eV on a centre and 1 point on a share nine times in ten, but another choice of orbitals often changes a share by 10 to 60% of itself, and typically moves a centre by 0.1 eV, or by 0.3 for an early metal's d and 0.7 for a metal's p."}, "notes": ["Our DFT code projects the states on free atoms' orbitals, made orthogonal by Löwdin's method, and our own script averages over energy, so counts and shares are approximate.", "A shell's centre is the mean energy of the middle 80% of its filled states, over all its element's atoms, and its marks are the means around their 10% and 90% points. Its count includes its share of the bonds, so a formally empty shell has one too.", "What a shell has below the lowest energy that is counted, as in the 2s bands of N, O and F, is left out, so its count can be short.", "Energies are from the valence-band top, and states are counted down to −12 eV, or −17 for Tl 6s and Hg 5d. A shell may have gaps between its marks, so its centre is a mean and needn't be a level. Weight in a distant band can pull a mark far out, and the centre too.", "The shares of the highest filled and the lowest empty state are means over any states that are degenerate with them. Those within 0.3 eV can differ, since a flatter band nearby can outweigh that state.", "The rest of the states lies in shells that aren't named, such as most elements' outer s, or in no orbital, as between the atoms. Most metals' empty p shells aren't projected on, so their neighbours' counts and shares take in part of that weight.", "These states are calculated without spin–orbit coupling, which would split Hg 5d and Tl 6p.", "The remaining notes are on the crystal's structure and ground state.", "r²SCAN can choose the wrong magnetic order, or give one to a crystal that really has none."], "caution": "The crystal's structure or ground state is in some doubt; see the notes after the results.", "values": {"filled_shells": {"Tl 6s": {"electrons_per_atom": 1.9, "centre_eV": -3.88, "lower_mark_eV": -6.1, "upper_mark_eV": -2.5}, "Tl 6p": {"electrons_per_atom": 0.4, "centre_eV": -4.52, "lower_mark_eV": -6.3, "upper_mark_eV": -2.5}, "Hg 5d": {"electrons_per_atom": 9.9, "centre_eV": -5.58, "lower_mark_eV": -7.1, "upper_mark_eV": -2.9}, "Pd 4d": {"electrons_per_atom": 8.3, "centre_eV": -2.24, "lower_mark_eV": -5.6, "upper_mark_eV": -0.9}, "F 2p": {"electrons_per_atom": 5.7, "centre_eV": -4.26, "lower_mark_eV": -6.4, "upper_mark_eV": -2.4}}, "shares_within_0.3_eV_of_the_valence_band_top_percent": {"F 2p": 45, "Pd 4d": 45, "Hg 5d": 8, "the rest": 2}, "shares_within_0.3_eV_of_the_conduction_band_bottom_percent": {"Pd 4d": 51, "F 2p": 15, "Tl 6p": 8, "Hg 5d": 2, "the rest": 24}, "shares_of_the_highest_filled_state_percent": {"F 2p": 47, "Pd 4d": 43, "Hg 5d": 9, "the rest": 2}, "shares_of_the_lowest_empty_state_percent": {"Pd 4d": 50, "F 2p": 10, "Tl 6p": 9, "Hg 5d": 1, "the rest": 30}}, "structure": {"cell": {"a": 8.831}, "sites": [["Tl", "8c", 0.25, 0.25, 0.25], ["Hg", "4a", 0, 0, 0], ["Pd", "4b", 0.5, 0.5, 0.5], ["F", "24e", 0.2573, 0, 0]], "relaxed_in": "r²SCAN", "starting_structure": "a calculated one from the Open Quantum Materials Database"}, "ground_state": {"method": "r²SCAN", "program": "our DFT code", "energy_above_hull_meV_per_atom": 37, "magnetic_order": "antiferromagnetic"}, "notes_on_the_results": {"notes": ["The remaining notes are on the crystal's structure and ground state.", "In its magnetic order, a distortion strains the crystal by up to 0.5%, which is averaged out in the structure that is given.", "Without a U, the gap in r²SCAN of a compound with moments on an open d shell can be several times too narrow."]}, "run_times": {"this_property": ["Our DFT code, r²SCAN single point with density of states (20 atoms, 100 k-points, 567-point k-mesh for the density of states, spin-polarised): 33 s on 16 vCPUs (Intel Xeon)."]}}